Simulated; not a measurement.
{"formula": "Y2Mo2C3", "space_group": "C2/m", "property": "surface energy and work function", "of": {"face": "(1 0 0)", "termination": "half a plane of C, with Y at 1.19 Å beneath it as cut"}, "method": {"name": "r²SCAN on a slab", "program": "dft", "known_error": "In our r²SCAN tests, work functions were 0.2 eV too low on average and up to 0.7 (37 faces of 16 crystals), and five elements' mean surface energies within 21% of measurement; compounds' are untested."}, "notes": ["The surface stress is rough: in our test on one face of a metal, it went from 0.8 to 1.9 N/m with the mesh and the thickness.", "The cut leaves half of one plane on each side, and a face that ends in a whole plane can have very different values.", "The cut breaks 20.9 Y–Mo (3.37 Å), 10.4 Y–C (2.55 Å), 5.2 Mo–C (2.06 Å) and 5.2 Y–Y (3.61 Å) bonds per nm², for the two new faces together.", "The slab is bare and stoichiometric. A learned potential (PET-OMat) chose its cut and starting positions, from which r²SCAN relaxed it. A reconstruction may have been missed, and no other thickness was tried."], "caution": "The crystal's structure or ground state is in some doubt; see the notes after the results.", "structure": {"cell": {"a": 11.755, "b": 3.345, "c": 5.727, "beta": 112.71}, "sites": [["Y", "4i", 0.3902, 0, 0.1764], ["Mo", "4i", 0.1577, 0, 0.3249], ["C", "2a", 0, 0, 0], ["C", "4i", 0.2487, 0, 0.7313]], "relaxed_in": "r²SCAN", "starting_structure": "a calculated one, made by putting other elements into a structure from the Materials Project or the Crystallography Open Database and relaxing it with the learned potential PET-OMat", "slab": {"atoms": 42, "thickness_A": 16.3, "surface_cell": {"a": 3.34, "b": 11.45, "gamma": 90.0}}}, "values": {"surface_energy_J_per_m2": 2.34, "work_function_eV": 4.28, "tensile_surface_stress_averaged_over_directions_N_per_m": 0.0, "outer_atoms_move_out_from_slab_middle_A": {"C": -0.28}}, "ground_state": {"method": "r²SCAN", "program": "dft", "energy_above_hull_meV_per_atom": 0, "magnetic_order": "none"}, "notes_on_the_results": {"notes": ["Another cut of this face gives 2.39 J/m², as the mean of its two sides.", "The remaining notes are on the crystal's structure and ground state.", "Learned potentials relaxed some other structures of this formula and put them higher, and DFT didn't calculate them, so one may still be lower."]}, "run_times": {"this_property": ["The learned potential PET-OMat, first guess at the structure, which DFT may not use (7 atoms): 10 s on 4 vCPUs (AMD EPYC).", "The learned potential PET-OMat, screening and relaxations of candidate slabs, 3 runs (at most 112 atoms): from 40 s (1 face) to 3.3 min (15 faces) on 16 vCPUs (AMD EPYC), summing to 4.8 min.", "r²SCAN relaxation in a fixed cell, 2 runs (cell with vacuum, 6 steps): 52 s (35 atoms, 36 k-points) and 53 s (42 atoms, 44 k-points) on 16 vCPUs.", "r²SCAN relaxation in a fixed cell (21 atoms, 77 k-points, cell with vacuum, 5 steps): 1.8 min on 4 vCPUs (Intel Xeon 6975P-C).", "r²SCAN relaxation in a fixed cell (21 atoms, 66 k-points, cell with vacuum, 7 steps): 4 s on one H100 GPU.", "r²SCAN single point, 5 runs: from 65 s (7 atoms, 2,187 k-points) to 5.5 min (21 atoms, 170 k-points, cell with vacuum) on 4 vCPUs, summing to 17 min.", "r²SCAN single point, 3 runs: from 26 s (7 atoms, 1,989 k-points) to 54 s (42 atoms, 85 k-points, cell with vacuum) on 16 vCPUs (Intel Xeon), summing to 2.0 min.", "Together these used 3.5 vCPU-hours and 4 s of an H100.", "These runs were for 4 cuts of its faces together."]}}